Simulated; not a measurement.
{"formula": "GdLuCu2O2Te2", "space_group": "P4mm", "property": "Bader charges", "method": {"name": "r²SCAN, with Bader's analysis of the density", "program": "our DFT code", "known_error": "In our tests on over 100 crystals, our DFT code's and VASP's mean charges of an element differed by 0.01 e in the median, and by about 0.3 e at most, in perchlorates, where our DFT code's match a calculation with all the electrons."}, "notes": ["A Bader charge is not an oxidation state: in a salt it's usually smaller, and in an alloy it also counts how the atoms share the space.", "Our own script averages the atoms' charges, and gives any maximum of the density on a bond between two like atoms of a non-metal or metalloid to those atoms.", "The values leave out spin–orbit coupling.", "The remaining notes are on the crystal's structure and ground state.", "The gap in r²SCAN is typically 20 to 30% too narrow, by our tests.", "With spin–orbit coupling a gap in r²SCAN is usually too narrow, so it needn't be nearer the real one than the gap without.", "r²SCAN can choose the wrong magnetic order, or give one to a crystal that really has none."], "structure": {"cell": {"a": 3.966, "c": 9.39}, "sites": [["Gd", "1a", 0, 0, 0], ["Lu", "1b", 0.5, 0.5, 0.2291], ["Cu", "2c", 0.5, 0, 0.6164], ["O", "2c", 0.5, 0, 0.1224], ["Te", "1a", 0, 0, 0.4299], ["Te", "1b", 0.5, 0.5, 0.8033]], "relaxed_in": "r²SCAN", "starting_structure": "a calculated one from the Open Quantum Materials Database"}, "values": {"mean_charges_e": {"Gd": 2.03, "Lu": 2.12, "Cu": 0.24, "O": -1.4, "Te": -0.91}, "mean_basin_volumes_Å3": {"Gd": 15.8, "Lu": 13.6, "Cu": 14.0, "O": 12.8, "Te": 32.4}}, "ground_state": {"method": "r²SCAN", "program": "our DFT code", "energy_above_hull_meV_per_atom": 52, "magnetic_order": "antiferromagnetic"}, "repeats": [{"of": "Bader's analysis", "report": ["The program critic2 divided VASP's r²SCAN density of our DFT code's structure among the atoms by Bader's method.", "Bader charges, in e, as each element's mean: Gd +2.02, Lu +2.11, Cu +0.22, O −1.40 and Te −0.89."]}], "run_times": {"this_property": ["Our DFT code, r²SCAN single point with Bader charges (16 atoms, 128 k-points, spin-polarised): 5.9 min on 4 vCPUs (Intel Xeon)."]}}